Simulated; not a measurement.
{"formula": "NbIr7", "space_group": "Fm-3m", "property": "plasma frequency and Fermi velocity", "method": {"name": "r²SCAN", "program": "The DFT code and BoltzTraP2 26.3.1", "known_error": "In our tests on 28 metals, its plasma frequencies missed the measured ones by 13% in the median and were mostly too high, most of all in the magnets Fe and FeSn, at 1.7 and 2.6 times the measured."}, "notes": ["BoltzTraP2 interpolated the bands from 72 irreducible k-points. The sums over the Fermi surface are at 300 K, without spin–orbit coupling. The plasma frequency is Drude's, unscreened. All electrons are taken to have one mean free path λ, which isn't calculated. Correlations that make electrons heavier are left out."], "values": {"plasma_frequency_eV": 7.11, "rms_fermi_velocity_1e5_m_per_s": 5.93, "resistivity_times_mean_free_path_1e-16_ohm_m2": 6.73}, "structure": {"cell": {"a": 7.746}, "sites": [["Nb", "4a", 0, 0, 0], ["Ir", "4b", 0.5, 0.5, 0.5], ["Ir", "24d", 0, 0.25, 0.25]], "relaxed_in": "r²SCAN", "starting_structure": "a calculated one from the Alexandria database"}, "ground_state": {"method": "r²SCAN", "program": "dft", "energy_above_hull_meV_per_atom": 43, "magnetic_order": "none"}, "notes_on_the_results": {"notes": ["On their own k-mesh, these sums have 0.80 states per eV and atom at the Fermi level."]}, "run_times": {"this_property": ["r²SCAN single point with band energies, 2 runs (8 atoms, 7×7×7 k-mesh): 4 s (bands at 35 k-points) and 5 s (bands at 72 k-points) on 4 vCPUs (AMD EPYC).", "r²SCAN single point with band energies (8 atoms, 7×7×7 k-mesh, bands at 320 k-points): 11 s on 16 vCPUs (Intel Xeon).", "BoltzTraP2, band interpolation and Boltzmann transport, 2 runs (8 atoms): 20 s (12 bands, 35 irreducible k-points) and 20 s (13 bands, 72 irreducible k-points) on 4 vCPUs (AMD EPYC).", "Together these used 6.2 vCPU-minutes."]}}